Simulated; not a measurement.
{"material": "Sn(100) on BaF₂(111) (fluorite structure)", "family": "metal films on oxides and halides", "design": {"metal": "Sn(100)", "substrate": "BaF2(111)"}, "interface": "Sn(100) on BaF₂(111) (fluorite structure)", "metal_structure": "β-tin", "model": "A clean film on a clean face, at 0 K. It is strained to a common cell with at least six of its atoms to a layer, and never to a smaller one or a multiple of that, even where the two lattices match, so it usually meets the face at many different sites. The work of adhesion is the work to part them, or twice the metal's surface energy if that is less. The contact angle follows from it by the Young–Dupré equation.", "method": "r²SCAN+rVV10 with PAW at 450 eV, in the DFT code. The learned potential PET-MAD searched for the face's reconstruction and the film's placing, and DFT relaxed the lowest that it found, with the ceramic's lower half held and the film's outer layers rigid. There is no dipole correction. Each material's crystal and surface energy, and an insulator's band edges, were calculated once beforehand, and aren't among this design's timed runs.", "check_against_measurements": {"summary": "The work of adhesion was compared with published wetting, mostly read at second hand (Harding 1970, Ogino 1973, Li 1992, Gladkikh 2015, and others). Nearly all is of liquid drops, whose works were divided by 0.78, the median ratio of the liquids' measured tensions to the calculated surface energies. On 46 pairs, changes were 0.73 J/m² off, against 0.84 for predicting none, but changes of substrate alone were no better than predicting none, and Fe, Co and Ni on silica came out about 1 J/m² too low. So the least change is supported only for a change of metal. A single contact angle, fitted to all pairs, does better, at 0.60. Pairs that reacted in the laboratory were left out, though some are allowed here, such as Ti on MgO. The angle was not scored, and the height and the barrier are unchecked. Three pairs that were found later, on Y₂O₃ and BaTiO₃, were missed by 0.4 to 0.6 J/m², and leave those figures nearly as they are. Only 16 of the listed crystals were compared, so the rest are unchecked, as are films of Sb, Bi and compounds.", "properties": {"work of adhesion": {"bar": "missed, with an error in a change of 0.73 J/m² where at most 0.45 was allowed, and 73% of signs right where 80% were needed", "least_change_taken_as_resolved": "0.8 J/m²"}}, "failed": {"a work of adhesion's change between two substrates": "an error in a change of 0.68 J/m², against a bar of 0.45 and 0.60 for predicting no change"}}, "work_of_adhesion_J_per_m2": 0.33, "work_to_part_J_per_m2": 0.33, "work_to_part_before_sides_relax_J_per_m2": 0.4, "work_to_part_by_PET_MAD_J_per_m2": 0.12, "contact_angle_degrees": 116, "metal_surface_energy_J_per_m2": 0.59, "ceramic_surface_energy_mean_of_both_faces_J_per_m2": 0.43, "first_layer_above_highest_ceramic_atom_angstrom": 2.5, "first_layer_to_nearest_ceramic_atom": {"Sn–F": {"least_angstrom": 2.37, "mean_angstrom": 3.33}, "Sn–Ba": {"least_angstrom": 3.87, "mean_angstrom": 4.08}}, "area_angstrom2": 131.5, "film_principal_strains": [0.0439, -0.0277], "angle_as_laid_between_film_shortest_in_plane_bond_and_face_shortest_repeat_degrees": 5.2, "k_mesh": [3, 2, 1], "electron_barrier_with_HSE06_edges_eV": 3.52, "ceramic_HSE06_gap_on_its_mesh_eV": 8.87, "barrier_range_over_the_middle_atoms_eV": 0.12, "barrier_definition": "The bulk's HSE06 conduction edge, lined up on the electrostatic potential at the slab's middle atoms, less the slab's r²SCAN+rVV10 Fermi level. The range is the span of those atoms' line-ups. That span is between single sites of a thin, relaxed slab, and isn't the mean's error. In 101 test designs the innermost atoms alone moved the mean by at most about 0.25 eV.", "bulk_HSE06_and_r2SCAN_edges_seconds_on_16_CPUs": 5, "structure_relaxed_by_PET_MAD": {"cell_angstrom": [[8.714, 0.0, 0.0], [0.0, 15.093, 0.0], [0.0, 0.0, 31.595]], "elements": ["F", "F", "F", "F", "F", "F", "F", "F", "Ba", "Ba", "Ba", "Ba", "Ba", "Ba", "Ba", "Ba", "F", "F", "F", "F", "F", "F", "F", "F", "F", "F", "F", "F", "F", "F", "F", "F", "Ba", "Ba", "Ba", "Ba", "Ba", "Ba", "Ba", "Ba", "F", "F", "F", "F", "F", "F", "F", "F", "F", "F", "F", "F", "F", "F", "F", "F", "Ba", "Ba", "Ba", "Ba", "Ba", "Ba", "Ba", "Ba", "F", "F", "F", "F", "F", "F", "F", "F", "Sn", "Sn", "Sn", "Sn", "Sn", "Sn", "Sn", "Sn", "Sn", "Sn", "Sn", "Sn", "Sn", "Sn", "Sn", "Sn", "Sn", "Sn", "Sn", "Sn", "Sn", "Sn", "Sn", "Sn", "Sn", "Sn", "Sn", "Sn", "Sn", "Sn", "Sn", "Sn", "Sn", "Sn", "Sn", "Sn", "Sn", "Sn", "Sn", "Sn", "Sn", "Sn", "Sn", "Sn", "Sn", "Sn", "Sn", "Sn", "Sn", "Sn", "Sn", "Sn", "Sn", "Sn", "Sn", "Sn"], "positions_angstrom": [[4.362, 10.062, 5.5], [6.541, 13.835, 5.5], [4.362, 2.515, 5.5], [6.541, 6.288, 5.5], [0.006, 10.062, 5.5], [2.184, 13.835, 5.5], [0.006, 2.515, 5.5], [2.184, 6.288, 5.5], [2.18, 8.804, 6.322], [4.359, 12.577, 6.322], [2.18, 1.257, 6.322], [4.359, 5.03, 6.322], [6.537, 8.804, 6.322], [0.002, 12.577, 6.322], [6.537, 1.257, 6.322], [0.002, 5.03, 6.322], [0.006, 7.547, 7.232], [2.184, 11.32, 7.232], [0.006, 0.0, 7.232], [2.184, 3.774, 7.232], [4.363, 7.547, 7.232], [6.541, 11.32, 7.232], [4.363, 0.0, 7.232], [6.541, 3.774, 7.232], [2.18, 8.805, 8.972], [4.358, 12.578, 8.972], [2.18, 1.259, 8.972], [4.358, 5.032, 8.972], [6.537, 8.805, 8.972], [0.002, 12.578, 8.972], [6.537, 1.259, 8.972], [0.002, 5.032, 8.972], [0.0, 7.546, 9.886], [2.178, 11.319, 9.886], [0.0, 0.0, 9.886], [2.178, 3.773, 9.886], [4.357, 7.546, 9.886], [6.535, 11.319, 9.886], [4.357, 0.0, 9.886], [6.535, 3.773, 9.886], [4.358, 10.06, 10.831], [6.543, 13.84, 10.833], [4.361, 2.518, 10.849], [6.531, 6.294, 10.828], [-0.0, 10.065, 10.845], [2.172, 13.842, 10.828], [0.003, 2.51, 10.833], [2.188, 6.296, 10.825], [0.001, 7.487, 12.579], [2.225, 11.364, 12.581], [-0.013, 15.098, 12.566], [2.112, 3.819, 12.586], [4.36, 7.561, 12.561], [6.466, 11.363, 12.589], [4.351, 15.019, 12.586], [6.606, 3.82, 12.591], [4.344, 10.037, 13.459], [6.551, 13.855, 13.467], [4.357, 2.523, 13.467], [6.507, 6.32, 13.458], [-0.008, 10.069, 13.462], [2.132, 13.865, 13.456], [-0.003, 2.491, 13.467], [2.214, 6.315, 13.451], [2.168, 8.813, 14.214], [4.308, 12.581, 14.789], [2.181, 1.272, 14.198], [4.362, 5.034, 14.202], [6.534, 8.821, 14.216], [-0.016, 12.576, 14.255], [6.53, 1.262, 14.216], [0.014, 5.106, 14.794], [15.017, 3.125, 17.302], [8.829, 5.292, 17.026], [11.306, 7.461, 17.311], [7.647, 11.81, 17.234], [13.828, 9.547, 17.331], [10.056, 13.938, 17.337], [12.541, 0.961, 17.303], [9.115, 1.776, 17.32], [11.647, 3.913, 17.291], [14.08, 6.098, 17.321], [10.417, 10.403, 17.311], [7.882, 8.286, 17.281], [12.881, 12.51, 17.03], [15.361, 14.78, 17.33], [7.025, -0.041, 20.239], [9.494, 2.132, 20.214], [11.973, 4.259, 20.21], [8.272, 8.58, 20.21], [14.502, 6.444, 20.222], [10.762, 10.759, 20.222], [13.231, 12.891, 20.272], [14.672, 2.83, 20.223], [8.476, 5.004, 20.277], [10.936, 7.112, 20.223], [7.214, 11.451, 20.179], [13.431, 9.309, 20.227], [9.72, 13.604, 20.231], [12.19, 0.673, 20.223], [15.203, 3.283, 23.161], [8.979, 5.439, 23.161], [11.469, 7.596, 23.161], [7.735, 11.908, 23.161], [13.959, 9.752, 23.161], [10.224, 14.064, 23.161], [12.714, 1.127, 23.161], [8.979, 1.666, 23.161], [11.469, 3.822, 23.161], [13.959, 5.978, 23.161], [10.224, 10.291, 23.161], [7.735, 8.134, 23.161], [12.714, 12.447, 23.161], [15.204, 14.603, 23.161], [7.112, 0.049, 26.095], [9.602, 2.205, 26.095], [12.091, 4.361, 26.095], [8.357, 8.674, 26.095], [14.581, 6.518, 26.095], [10.847, 10.83, 26.095], [13.336, 12.986, 26.095], [14.581, 2.744, 26.095], [8.357, 4.9, 26.095], [10.847, 7.056, 26.095], [7.112, 11.369, 26.095], [13.336, 9.212, 26.095], [9.602, 13.525, 26.095], [12.092, 0.588, 26.095]]}, "structure_relaxed_by_DFT": {"cell_angstrom": [[8.714, 0.0, 0.0], [0.0, 15.093, 0.0], [0.0, 0.0, 31.595]], "elements": ["F", "F", "F", "F", "F", "F", "F", "F", "Ba", "Ba", "Ba", "Ba", "Ba", "Ba", "Ba", "Ba", "F", "F", "F", "F", "F", "F", "F", "F", "F", "F", "F", "F", "F", "F", "F", "F", "Ba", "Ba", "Ba", "Ba", "Ba", "Ba", "Ba", "Ba", "F", "F", "F", "F", "F", "F", "F", "F", "F", "F", "F", "F", "F", "F", "F", "F", "Ba", "Ba", "Ba", "Ba", "Ba", "Ba", "Ba", "Ba", "F", "F", "F", "F", "F", "F", "F", "F", "Sn", "Sn", "Sn", "Sn", "Sn", "Sn", "Sn", "Sn", "Sn", "Sn", "Sn", "Sn", "Sn", "Sn", "Sn", "Sn", "Sn", "Sn", "Sn", "Sn", "Sn", "Sn", "Sn", "Sn", "Sn", "Sn", "Sn", "Sn", "Sn", "Sn", "Sn", "Sn", "Sn", "Sn", "Sn", "Sn", "Sn", "Sn", "Sn", "Sn", "Sn", "Sn", "Sn", "Sn", "Sn", "Sn", "Sn", "Sn", "Sn", "Sn", "Sn", "Sn", "Sn", "Sn", "Sn", "Sn"], "positions_angstrom": [[4.362, 10.062, 5.5], [6.541, 13.835, 5.5], [4.362, 2.515, 5.5], [6.541, 6.288, 5.5], [0.006, 10.062, 5.5], [2.184, 13.835, 5.5], [0.006, 2.515, 5.5], [2.184, 6.288, 5.5], [2.18, 8.804, 6.322], [4.359, 12.577, 6.322], [2.18, 1.257, 6.322], [4.359, 5.03, 6.322], [6.537, 8.804, 6.322], [0.002, 12.577, 6.322], [6.537, 1.257, 6.322], [0.002, 5.03, 6.322], [0.006, 7.547, 7.232], [2.184, 11.32, 7.232], [0.006, 0.0, 7.232], [2.184, 3.774, 7.232], [4.363, 7.547, 7.232], [6.541, 11.32, 7.232], [4.363, 0.0, 7.232], [6.541, 3.774, 7.232], [2.18, 8.805, 8.972], [4.358, 12.578, 8.972], [2.18, 1.259, 8.972], [4.358, 5.032, 8.972], [6.537, 8.805, 8.972], [0.002, 12.578, 8.972], [6.537, 1.259, 8.972], [0.002, 5.032, 8.972], [0.0, 7.546, 9.886], [2.178, 11.319, 9.886], [0.0, 0.0, 9.886], [2.178, 3.773, 9.886], [4.357, 7.546, 9.886], [6.535, 11.319, 9.886], [4.357, 0.0, 9.886], [6.535, 3.773, 9.886], [4.355, 10.059, 10.798], [6.538, 13.837, 10.804], [4.358, 2.517, 10.818], [6.532, 6.293, 10.803], [-0.002, 10.064, 10.816], [2.173, 13.84, 10.796], [0.0, 2.513, 10.803], [2.184, 6.293, 10.798], [0.003, 7.48, 12.55], [2.236, 11.365, 12.548], [-0.014, 15.103, 12.549], [2.114, 3.822, 12.552], [4.362, 7.556, 12.546], [6.459, 11.366, 12.555], [4.357, 15.02, 12.551], [6.607, 3.822, 12.555], [4.344, 10.049, 13.455], [6.544, 13.85, 13.467], [4.362, 2.523, 13.455], [6.527, 6.309, 13.467], [-0.006, 10.068, 13.45], [2.151, 13.862, 13.451], [-0.001, 2.51, 13.469], [2.207, 6.305, 13.457], [2.168, 8.812, 14.13], [4.3, 12.582, 14.677], [2.181, 1.274, 14.108], [4.368, 5.036, 14.134], [6.533, 8.819, 14.131], [-0.006, 12.579, 14.13], [6.532, 1.264, 14.138], [0.026, 5.084, 14.672], [15.08, 3.151, 17.176], [8.931, 5.317, 17.026], [11.354, 7.514, 17.232], [7.589, 11.815, 17.151], [13.873, 9.576, 17.223], [10.026, 13.948, 17.232], [12.596, 0.936, 17.153], [9.1, 1.752, 17.264], [11.634, 3.874, 17.158], [14.04, 6.066, 17.238], [10.336, 10.388, 17.181], [7.84, 8.184, 17.138], [12.757, 12.454, 17.025], [15.373, 14.754, 17.283], [7.041, -0.022, 20.139], [9.535, 2.132, 20.117], [11.95, 4.239, 20.058], [8.217, 8.533, 20.047], [14.481, 6.432, 20.104], [10.767, 10.758, 20.066], [13.251, 12.87, 20.118], [14.683, 2.839, 20.07], [8.46, 4.987, 20.116], [10.921, 7.1, 20.099], [7.248, 11.447, 20.06], [13.453, 9.317, 20.096], [9.741, 13.61, 20.106], [12.235, 0.646, 20.059], [15.208, 3.275, 23.032], [8.984, 5.431, 23.032], [11.473, 7.587, 23.032], [7.739, 11.899, 23.032], [13.963, 9.743, 23.032], [10.229, 14.055, 23.032], [12.718, 1.119, 23.032], [8.984, 1.658, 23.032], [11.473, 3.814, 23.032], [13.963, 5.97, 23.032], [10.229, 10.282, 23.032], [7.739, 8.126, 23.032], [12.718, 12.438, 23.032], [15.208, 14.594, 23.032], [7.117, 0.041, 25.966], [9.606, 2.197, 25.966], [12.096, 4.353, 25.966], [8.361, 8.665, 25.966], [14.585, 6.509, 25.966], [10.851, 10.821, 25.966], [13.341, 12.977, 25.966], [14.586, 2.736, 25.966], [8.362, 4.892, 25.966], [10.851, 7.048, 25.966], [7.117, 11.36, 25.966], [13.341, 9.204, 25.966], [9.606, 13.516, 25.966], [12.096, 0.58, 25.966]]}, "notes_on_the_results": {"warnings": ["The ceramic's highest atom, from which the height is taken, is one F that stands 0.44 Å higher than the top of the bare face. It needn't have risen alone."]}, "run_times": ["search of a film's placings with PET-MAD (128 atoms): 71 s on 16 vCPUs (AMD EPYC).", "r²SCAN+rVV10 relaxation of a slab, 5 runs (56 to 128 atoms): 33 to 301 s each on 16 vCPUs (AMD EPYC, Intel Xeon).", "r²SCAN+rVV10 levels of a slab (128 atoms): 89 s on 16 vCPUs (AMD EPYC)."]}